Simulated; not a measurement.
{"formula": "BaZn(BO3)F", "space_group": "P-6", "property": "lattice thermal conductivity", "of": {"temperature_K": 300}, "method": {"name": "the phonons' Boltzmann equation with three-phonon, four-phonon and isotope scattering, and wave-like tunnelling between branches, on forces from r²SCAN", "program": "The DFT code, phono3py 4.13 and FourPhonon 1.3, with our own scripts for the force constants", "known_error": "In our tests near 300 K, some in PBEsol, crystals that were too anharmonic for this method or had imaginary modes came out at 0.3 to 4 times the measured value."}, "notes": ["Wavevectors q are in the reciprocal axes of the conventional cell.", "The remaining notes are on the crystal's structure and ground state.", "The gap in r²SCAN is typically 20 to 30% too narrow, by our tests."], "caution": "Some of these results are doubtful; see the notes after them.", "structure": {"cell": {"a": 5.062, "c": 4.294}, "sites": [["Ba", "1a", 0, 0, 0], ["Zn", "1d", "1/3", "2/3", 0.5], ["B", "1f", "2/3", "1/3", 0.5], ["O", "3k", 0.3837, 0.074, 0.5], ["F", "1c", "1/3", "2/3", 0]], "relaxed_in": "r²SCAN", "starting_structure": "a measured one from the Crystallography Open Database"}, "values": {"conductivity_W_per_m_K": null}, "ground_state": {"method": "r²SCAN", "program": "dft", "energy_above_hull_meV_per_atom": 8, "magnetic_order": "none"}, "notes_on_the_results": {"notes": ["The conductivity isn't settled, since the calculation gives its phonons a mean width of 11.4% of their frequencies, which is too wide for the method, whose limit is 8%. That width may be the method's error, since the crystal has stiff bonds, with phonons up to 1345 cm⁻¹, and where such bonds swing, as in a molecular ion, this method can overstate four-phonon scattering. Without four-phonon scattering, whose calculated rates are unsure once they are so high, the mean width would be 7.2%. The fitted force constants give no imaginary phonon.", "The solution itself came to 1.39 W/(m K), as a mean over directions. That and the figures below may be far off, and count as no values. In our tests, crystals that were too anharmonic mostly came out at 0.4 to 0.9 times their measured conductivities, but CuI at 4 times. The force constants were fitted to the forces in 178 randomly displaced supercells, with Born charges found by perturbation theory with r²SCAN.", "By direction, the solution came to 1.17 W/(m K) in the plane of a and b, and 1.82 along c.", "The heat capacity is 2.23 MJ/(m³ K). In displacements as large as classical thermal motion's, the cubic forces are 16% of the harmonic ones. The strongest bonds set that figure, which says little of a loosely held atom. Over all the modes, most of which carry little heat, the phonons' widths are on average 11.4% of their frequencies, and would be 7.2% without four-phonon scattering. Four-phonon collisions make 30% of the scattering of those that carry the heat.", "Half of the heat is carried by phonons below 55 cm⁻¹, and nine tenths below 232, in a spectrum that reaches 1345 and whose widest gap runs from 950 to 1248. Half is carried by free paths of over 7.1 nm, in modes that hold 0.99% of the heat capacity. Half is carried by phonons that are faster than 2.2 km/s, and half by those that live longer than 2.8 ps. These medians follow whichever modes still carry the heat, so more scattering can raise them.", "By frequency, in steps of 50 cm⁻¹ from zero, the shares of the heat are 47, 25, 9, 5, 8 and 2%, with 4% above 300. By branch, counted from the lowest at each wavevector, the first 6 carry 25, 20, 27, 1, 1 and 6%, and the other 15 together 20%.", "These are the 8 modes with the largest shares of the heat on this mesh of 1,573 wavevectors, each with its number of equivalent wavevectors, its frequency, speed and lifetime, and their joint share: branch 3 at q = (1/11, 0, 1/13), ×12, 45 cm⁻¹, 4.8 km/s, 4.9 ps, 5.4%; branch 1 at q = (1/11, 0, 0), ×6, 16 cm⁻¹, 2.2 km/s, 34 ps, 5.0%; branch 3 at q = (0, 0, 1/13), ×2, 30 cm⁻¹, 5.0 km/s, 22 ps, 5.0%; branch 3 at q = (1/11, 0, 0), ×6, 37 cm⁻¹, 5.2 km/s, 4.4 ps, 3.5%; branch 2 at q = (1/11, 0, 1/13), ×12, 25 cm⁻¹, 2.7 km/s, 8.9 ps, 3.2%; branch 1 at q = (1/11, 0, 1/13), ×12, 23 cm⁻¹, 2.5 km/s, 8.9 ps, 2.6%; branch 1 at q = (0, 0, 1/13), ×2, 13 cm⁻¹, 2.2 km/s, 50 ps, 2.2%; branch 2 at q = (0, 0, 1/13), ×2, 13 cm⁻¹, 2.2 km/s, 50 ps, 2.2%. The modes nearest Γ also stand for the longer waves that the mesh misses, so their shares, and those of the lowest frequencies, depend on the mesh. The four-phonon rates are sampled at random, so the lifetime and share of a mode that is scattered mostly that way can be far off.", "It would be 40% higher without four-phonon scattering, 1% higher with one isotope of each element, and the same by relaxation times, which treat every collision as resisting the flow. Tunnelling between modes gives 24% of it, or 0.34 W/(m K), which is left out of the shares of the heat above. Our own correction for the longest sound waves, which phono3py's mesh samples poorly, gives 10% of the conductivity. In grains of 100 nm, whose walls scatter every phonon, it is 1.22 W/(m K), or 88% as much. Of the heat in those grains, tunnelling aside, half is carried below 65 cm⁻¹ and nine tenths below 240, and the lowest three branches carry 67%. With the bulk crystal's tunnelling, the conductivity within such a grain is 1.05 W/(m K) along a, 1.05 along b and 1.58 along c. Tunnelling isn't calculated again for the mean values without four-phonon scattering, with one isotope of each element and in grains, but is held at 0.34 W/(m K).", "By the fitted force constants, the lowest optical mode at Γ is 119 cm⁻¹, moving the atoms mostly perpendicular to c, with 50% of its kinetic energy on Ba, 22% on Zn, 14% on F and 12% on O; and the lowest mode of the waves that double the cell, at A, is 48 cm⁻¹, with 44% of its kinetic energy on Ba, 33% on F and 23% on O.", "At 300 K its phonons are strongly damped. Heat then also shifts their frequencies, which is left out, and can change the value by a third or more. The widths and the four-phonon share may be too high, and the conductivity too low, since the crystal has stiff bonds, with phonons up to 1345 cm⁻¹, and where such bonds swing, as in a molecular ion, this method can overstate four-phonon scattering.", "A separate calculation of its harmonic spectrum, by frozen waves, found no imaginary mode at its own wavevectors."]}, "run_times": {"this_property": ["Drawing of randomly displaced supercells: 1 s on 4 vCPUs (Intel Xeon).", "r²SCAN single point, 182 runs: from 5 s (21 atoms, 12 k-points) to 21 s (35 atoms, 12 k-points) on 4 vCPUs (AMD EPYC), summing to 38 min.", "r²SCAN DFPT permittivity and Born charges with their ground state (7 atoms, 150 k-points, further k-points of its own for the field's response): 13 s on 4 vCPUs (AMD EPYC).", "phono3py and FourPhonon, phonon Boltzmann transport with three-phonon scattering and randomly sampled four-phonon processes, after a fit of force constants to given forces (7 atoms, 1,573 three-phonon q-points): 4.0 min on 16 vCPUs (Intel Xeon).", "Together these used 3.6 vCPU-hours."]}}